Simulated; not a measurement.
{"layers_of": "C6H6", "formula": "C6H6", "series": "Only the coverage changes.", "abbreviations": {"C6H6": "benzene, C6H6"}, "face": "Mo₃Si(110)", "about": "Part of a network of reactions for the thermal atomic layer deposition of Mo3Si on itself. The slab was cut from the crystal at rev-vdW-DF2's lattice (a = 4.891 Å), and is 6.7 Å thick, with its lowest 44% of atoms held and Si outermost. In rev-vdW-DF2 it had the lowest surface energy of 15 endings of 5 low-index faces that aren't polar, each in its smallest cell, at chemical potentials midway between those of the film's equilibria with its two neighbouring solids. In rev-vdW-DF2's tests of this slab with Cl, CO and an adatom, a finer k-mesh than the energies' moved an energy of adsorption by up to 0.008 eV (0.5%), a wider cell (where the site was the same) by 0.005 eV (0.3%), and more held layers by 0.05 eV (3.1%), where the percentages are of those energies' mean size.", "method": "Plane-wave PAW DFT in our DFT code. rev-vdW-DF2 made the structures and vibrations, from starts that learned potentials proposed, and r²SCAN+rVV10, optB88-vdW and RPBE are single points on those structures. optB88-vdW is close kin to rev-vdW-DF2, so their agreement shows little. RPBE has no dispersion, so it binds large fragments too weakly, to the slab and to each other. A star marks what is adsorbed. Energies are electronic, with no zero-point energy unless they say so. PET-MAD ran with D3 dispersion. The slab is Mo48Si24, with its lowest 32 atoms held, in a cell of 1.35 nm² by 25 Å, with a dipole correction. Its k-mesh is 2×2 shifted for structures and 3×3 shifted for energies, which are extrapolated from a Gaussian smearing of 0.2 eV. Each energy had a search for lower electronic states. rev-vdW-DF2's also tested for a magnet, and the other methods have spin only where it found one. Each layer is the lowest that was found with every copy whole and touching the slab, and with no atom of the slab over about 1.8 Å from its site. It has to repeat with the cell, so an order that doesn't fit is missed. Copies may not come within bonding distance, of about 1.25 single bonds, except by metal, Si or B atoms, or as bare P. Nothing here tests a layer against breaking up, or against a compound of the film. The cell holds only a few copies, and some counts can't pack evenly in it. So where the binding jumps, and by how much, depends on the cell as well as on the ligand. ", "known_errors": ["Against 9 binding energies of H, O and small molecules on Ru, Rh and Ir, derived from measurements, the mean absolute error was 0.33 eV (29% of the mean size) in rev-vdW-DF2, 0.49 (43%) in r²SCAN+rVV10, 0.33 (29%) in optB88-vdW and 0.29 (25%) in RPBE. In rev-vdW-DF2, all of them were too strong. RPBE's error is mostly that of NH₃ and two alkanes, which it binds too weakly or not at all. In rev-vdW-DF2, 7 differences between them of over 0.2 eV (0.61 on average) were 25% off, and 100% had the right sign. So rev-vdW-DF2 missed our pass mark (0.2 eV and 25%, with differences under 50% off and 85% right in sign). Trends between faces are barely tested. No measured case had a halogen, a precursor or a large ligand, or was on Mo or a compound.", "Against the 7 densest layers seen in vacuum on Ru and Rh, the mean absolute error was 0.10 of a layer (17% of the mean size) in rev-vdW-DF2, 0.14 (23%) in r²SCAN+rVV10, 0.10 (17%) in optB88-vdW and 0.08 (14%) in RPBE. Ours end where one more molecule binds by under 30 kT, partly at assumed temperatures, and Cl's and Br's were 56% and 31% too dense in rev-vdW-DF2, though slow sticking may limit the measured ones. Against 2 measured falls of binding with coverage on Ru, the mean absolute error was 0.18 eV (41% of the mean size) in rev-vdW-DF2, 0.15 (34%) in r²SCAN+rVV10, 0.18 (40%) in optB88-vdW and 0.07 (16%) in RPBE. So rev-vdW-DF2 met our pass mark (20% in the layers, and 0.2 eV and 50% in the falls). No measured case was of a large ligand, or on Mo or a compound.", "For 42 random fragments and faces, a search twice as long from another seed differed by 0.010 eV a copy on average over 216 counts (4% of their mean change with coverage), and 0.24 at worst, where no atom of the slab had moved by over 0.8 Å. Where one had, it was 0.037 eV a copy on average over 69 counts (11% of their mean change with coverage), and 0.23 at worst.", "In 54 random cases with no spin in the narrower cells, VASP's r²SCAN+rVV10 gave the changes in a copy's mean energy with coverage within 0.011 eV of this program's on average (2.4% of their mean size), and 0.05 eV at worst."], "search": "At each count the learned potential PET-MAD began 64 to 96 relaxations, of ordered and random arrangements and of changes to the lowest. Another learned potential also ranked the lowest, with short anneals. DFT relaxed up to 5 of each count, and a lower one may exist.", "reaction": "C6H6(g) → C6H6*", "how_to_read": "A further copy's energy is the mean for those added since the row before. Structures have z from the clean slab's highest atom, and leave out H. Distances between copies leave out H.", "clean_face_in_rev-vdW-DF2": {"sides_Å": [[11.98, 0.0], [-3.99, 11.3]], "repeats_of_its_smallest_cell": 4, "work_function_eV": 4.7, "highest_atoms_Å": "Mo 9.42 0.62 -2.37; Mo 5.43 3.44 -2.37; Mo -2.56 9.09 -2.37; Mo 1.44 6.27 -2.37; Mo 6.55 0.79 -2.37; Mo 2.56 3.61 -2.37; Mo 6.55 9.26 -2.37; Mo -1.44 6.44 -2.37; Mo 3.99 7.77 -1.53; Mo 0.00 10.59 -1.53; Mo 7.99 4.94 -1.53; Mo 0.00 2.12 -1.53; Mo 2.00 9.18 -1.52; Mo 2.00 0.71 -1.53; Mo 5.99 6.35 -1.53; Mo 9.98 3.53 -1.53; Mo 4.45 10.52 -0.58; Mo 4.45 2.05 -0.58; Mo 8.44 7.70 -0.58; Mo 0.45 4.88 -0.58; Mo 7.53 2.18 -0.58; Mo 3.54 5.01 -0.58; Mo 7.53 10.66 -0.58; Mo -0.45 7.83 -0.58; Si 6.04 0.06 0.00; Si 2.04 2.89 0.00; Si 6.04 8.54 0.00; Si -1.95 5.71 0.00; Si 1.95 7.00 0.00; Si -2.04 9.82 0.00; Si 5.94 4.17 0.00; Si 9.94 1.35 0.00"}, "layers": [{"copies": 1, "per_nm²": 0.7, "each_further_copy_eV": {"rev-vdW-DF2": -0.53, "r²SCAN+rVV10": -0.58, "optB88-vdW": -0.62, "RPBE": 0.25, "range": "0.87 eV, 176% of their mean size (0.09 eV without RPBE)", "signs": "differ, but only by RPBE's"}, "in_rev-vdW-DF2": {"copies_by_their_bonds": {"no bond to the slab": 1}, "mean_bader_charge_e": 0.02, "work_function_eV": 4.37, "largest_move_of_a_slab_atom_Å": 0.03, "structure_Å": "C 14.78 4.00 3.43; C 14.35 2.69 3.22; C 13.03 2.44 2.85; C 12.13 3.50 2.70; C 12.56 4.81 2.91; C 13.89 5.06 3.27"}}, {"copies": 2, "per_nm²": 1.5, "each_further_copy_eV": {"rev-vdW-DF2": -0.54, "r²SCAN+rVV10": -0.59, "optB88-vdW": -0.66, "RPBE": 0.25, "range": "0.91 eV, 178% of their mean size (0.12 eV without RPBE)", "signs": "differ, but only by RPBE's"}, "mean_of_all_copies_eV": {"rev-vdW-DF2": -0.53, "r²SCAN+rVV10": -0.58, "optB88-vdW": -0.64, "RPBE": 0.25}, "in_rev-vdW-DF2": {"copies_by_their_bonds": {"no bond to the slab": 2}, "to_the_nearest_other_copy_Å": "4.64", "mean_bader_charge_e": 0.0, "work_function_eV": 4.22, "largest_move_of_a_slab_atom_Å": 0.03, "structure_Å": "C 8.65 7.73 2.99; C 10.00 7.80 3.38; C 10.75 6.63 3.49; C 10.15 5.39 3.23; C 8.81 5.32 2.86; C 8.06 6.49 2.74; C 1.63 11.25 3.22; C 2.56 12.26 3.49; C 3.93 12.00 3.39; C 4.37 10.73 3.01; C 3.45 9.72 2.74; C 2.07 9.98 2.84"}}, {"copies": 3, "per_nm²": 2.2, "each_further_copy_eV": {"rev-vdW-DF2": -0.57, "r²SCAN+rVV10": -0.59, "optB88-vdW": -0.73, "RPBE": 0.37, "range": "1.10 eV, 195% of their mean size (0.16 eV without RPBE)", "signs": "differ, but only by RPBE's"}, "mean_of_all_copies_eV": {"rev-vdW-DF2": -0.55, "r²SCAN+rVV10": -0.59, "optB88-vdW": -0.67, "RPBE": 0.29}, "in_rev-vdW-DF2": {"copies_by_their_bonds": {"no bond to the slab": 3}, "to_the_nearest_other_copy_Å": "4.00 to 4.01", "mean_bader_charge_e": -0.01, "work_function_eV": 4.2, "largest_move_of_a_slab_atom_Å": 0.03, "structure_Å": "C 6.58 7.21 3.25; C 5.77 6.07 3.16; C 6.35 4.80 3.09; C 7.74 4.67 3.12; C 8.55 5.80 3.20; C 7.97 7.07 3.26; C 1.83 4.93 3.53; C 0.54 4.91 3.00; C -0.07 3.70 2.68; C 0.62 2.50 2.87; C 1.92 2.51 3.39; C 2.52 3.73 3.72; C 2.72 12.13 3.72; C 1.73 11.20 3.41; C 2.08 9.95 2.89; C 3.43 9.64 2.67; C 4.42 10.58 2.97; C 4.06 11.83 3.50"}}, {"copies": 4, "per_nm²": 3.0, "each_further_copy_eV": {"rev-vdW-DF2": -0.55, "r²SCAN+rVV10": -0.61, "optB88-vdW": -0.73, "RPBE": 0.28, "range": "1.01 eV, 186% of their mean size (0.18 eV without RPBE)", "signs": "differ, but only by RPBE's"}, "mean_of_all_copies_eV": {"rev-vdW-DF2": -0.55, "r²SCAN+rVV10": -0.59, "optB88-vdW": -0.68, "RPBE": 0.29}, "in_rev-vdW-DF2": {"copies_by_their_bonds": {"no bond to the slab": 4}, "to_the_nearest_other_copy_Å": "3.63 to 3.64", "mean_bader_charge_e": -0.02, "work_function_eV": 4.21, "largest_move_of_a_slab_atom_Å": 0.03, "structure_Å": "C 5.94 4.62 3.16; C 6.02 3.38 3.78; C 7.27 2.87 4.15; C 8.43 3.61 3.90; C 8.34 4.85 3.28; C 7.10 5.36 2.90; C -2.13 10.21 3.18; C -2.04 8.96 3.80; C -0.79 8.45 4.15; C 0.37 9.19 3.87; C 0.27 10.43 3.25; C -0.98 10.94 2.90; C 1.87 2.95 3.88; C 0.71 2.71 3.15; C -0.06 3.78 2.69; C 0.35 5.10 2.94; C 1.52 5.34 3.66; C 2.28 4.27 4.13; C 5.47 10.99 3.70; C 6.22 9.91 4.18; C 5.81 8.60 3.92; C 4.65 8.37 3.17; C 3.90 9.45 2.69; C 4.31 10.75 2.96"}}], "denser_layers": "With 5 copies PET-MAD's relaxations left no such layer: a copy rose out of contact with the slab (31 starts); two copies came within bonding distance (1 start). DFT didn't try that count. So the last row is where the search ended, and a real layer may saturate before or after it.", "whether_the_methods_agree_on_further_copies": {"margin_eV": 0.05, "on_each_member's_sign": {"agree": 0, "disagree": 4}, "on_each_pair's_order": {"agree": 0, "disagree": 2, "too_close_to_tell": 4}}, "run_times": ["a search for a fragment's layers with the learned potential PET-MAD (144 atoms): 2,526 s on 16 vCPUs (AMD EPYC).", "anneals by molecular dynamics, and relaxations with a learned potential, and not DFT, 4 runs (84 to 120 atoms): 57 to 124 s each on one shared H100.", "relaxations with a learned potential, and not DFT, 4 runs (84 to 120 atoms): 2 s each on one shared H100.", "rev-vdW-DF2 relaxation of a slab in our DFT code, 19 runs (72 to 120 atoms): 31 to 487 s each on 16 vCPUs (AMD EPYC).", "rev-vdW-DF2 single point on a slab in our DFT code, with a search for lower electronic states, 6 runs (72 to 120 atoms): 15 to 353 s each on 16 vCPUs (AMD EPYC).", "r²SCAN+rVV10 single point on a slab in our DFT code, with a search for lower electronic states, 5 runs (72 to 120 atoms): 108 to 184 s each on 16 vCPUs (AMD EPYC).", "optB88-vdW single point on a slab in our DFT code, with a search for lower electronic states, 5 runs (72 to 120 atoms): 43 to 77 s each on 16 vCPUs (AMD EPYC).", "RPBE single point on a slab in our DFT code, with a search for lower electronic states, 5 runs (72 to 120 atoms): 35 to 50 s each on 16 vCPUs (AMD EPYC)."]}